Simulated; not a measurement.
{"formula": "Ba2MgZn3Sn4", "space_group": "P-4m2", "property": "electric field gradients and quadrupole couplings", "method": {"name": "r²SCAN", "program": "dft", "known_error": "In our tests on 74 crystals, 83 quadrupole couplings of various elements lay typically 10% from the measured ones, and within 25% four times in five, though small ones can be far off."}, "notes": ["The gradients are for atoms at rest. Vzz is the tensor's principal value of largest size. A coupling is the size of eQVzz/h, for the isotope's tabulated quadrupole moment Q (Stone, IAEA, INDC(NDS)-0833, 2021). A site's number counts its element's sites in the structure's order.", "Spin–orbit coupling is left out, which can move the gradients at and beside Sn. In our tests it moved some heavy elements' by next to nothing, and Bi's in Bi₂Se₃ by over half."], "caution": "Some of these results are doubtful; see the notes after them.", "values": {"sites": {"Ba": {"Vzz_1e21_V_per_m2": 4.16, "asymmetry": 0.28, "isotope": "137Ba", "quadrupole_coupling_size_MHz": 23.7, "highest_NQR_line_MHz": 12.0}, "Mg": {"Vzz_1e21_V_per_m2": -0.86, "asymmetry": 0.0, "isotope": "25Mg", "quadrupole_coupling_size_MHz": 4.16, "highest_NQR_line_MHz": 1.25}, "Zn1": {"Vzz_1e21_V_per_m2": -1.36, "asymmetry": 0.0, "Vzz_axis": "along c", "isotope": "67Zn", "quadrupole_coupling_size_MHz": 4.0, "highest_NQR_line_MHz": 1.2}, "Zn2": {"Vzz_1e21_V_per_m2": -2.24, "asymmetry": 0.04, "Vzz_axis": "along c (towards a neighbouring Sn)", "isotope": "67Zn", "quadrupole_coupling_size_MHz": 6.62, "highest_NQR_line_MHz": 1.99}, "Sn1": {"Vzz_1e21_V_per_m2": -20.6, "asymmetry": 0.0}, "Sn2": {"Vzz_1e21_V_per_m2": -21.5, "asymmetry": 0.0}, "Sn3": {"Vzz_1e21_V_per_m2": -10.7, "asymmetry": 0.19}}}, "structure": {"cell": {"a": 4.764, "c": 11.633}, "sites": [["Ba", "2g", 0, 0.5, 0.2521], ["Mg", "1a", 0, 0, 0], ["Zn", "1b", 0.5, 0.5, 0], ["Zn", "2g", 0, 0.5, 0.6326], ["Sn", "1c", 0.5, 0.5, 0.5], ["Sn", "1d", 0, 0, 0.5], ["Sn", "2g", 0, 0.5, 0.8632]], "relaxed_in": "r²SCAN", "starting_structure": "a calculated one from the Alexandria database"}, "ground_state": {"method": "r²SCAN", "program": "dft", "energy_above_hull_meV_per_atom": 8, "magnetic_order": "none"}, "notes_on_the_results": {"notes": ["At Ba, Mg, Sn1, Sn2 and Sn3, a coarser mesh of k-points may change the gradient by up to a quarter, or by 0.04 × 10²¹ V/m² where it is small."]}, "run_times": {"this_property": ["r²SCAN single point with electric field gradients, 2 runs (10 atoms): 21 s (726 k-points) and 26 s (1,440 k-points) on 16 vCPUs (AMD EPYC)."]}}